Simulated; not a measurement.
{"formula": "ZrTaC", "space_group": "C2/m", "property": "orbital make-up of the electronic states", "method": {"name": "r²SCAN, with Löwdin's projections of the states", "program": "our DFT code", "known_error": "In our tests on 61 crystals, our DFT code and VASP agreed within 0.05 eV on a centre and 1 point on a share nine times in ten, but another choice of orbitals often changes a share by 10 to 60% of itself, and typically moves a centre by 0.1 eV, or by 0.3 for an early metal's d and 0.7 for a metal's p."}, "notes": ["Our DFT code projects the states on free atoms' orbitals, made orthogonal by Löwdin's method, and our own script averages over energy, so counts and shares are approximate.", "A shell's centre is the mean energy of the middle 80% of its filled states, over all its element's atoms, and its marks are the means around their 10% and 90% points. Its count includes its share of the bonds, so a formally empty shell has one too.", "Energies are from the Fermi level, and states are counted down to −17 eV. A shell may have gaps between its marks, so its centre is a mean and needn't be a level. Weight in a distant band can pull a mark far out, and the centre too.", "Densities of states are of both spins, and are converged to about 5%, except beside narrow peaks and in dips. Those at the Fermi level are averaged over about 0.1 eV, so beside a steep edge they take in its tail.", "The rest of the states lies in shells that aren't named, such as most elements' outer s, or in no orbital, as between the atoms. Most metals' empty p shells aren't projected on, so their neighbours' counts and shares take in part of that weight.", "These states are calculated without spin–orbit coupling, which would split Ta 5d."], "values": {"filled_shells": {"Zr 4d": {"electrons_per_atom": 3.0, "centre_eV": -2.1, "lower_mark_eV": -6.4, "upper_mark_eV": -0.4}, "Ta 5d": {"electrons_per_atom": 3.8, "centre_eV": -2.5, "lower_mark_eV": null, "upper_mark_eV": -0.4}, "C 2p": {"electrons_per_atom": 3.3, "centre_eV": -3.86, "lower_mark_eV": -5.3, "upper_mark_eV": -2.1}}, "states_at_the_fermi_level_per_eV_per_atom": 0.58, "mean_states_per_eV_per_atom_in_ranges_from_the_fermi_level": {"−1.5 to 0 eV": 0.8, "−0.3 to 0 eV": 0.72, "0 to 0.3 eV": 0.52, "0 to 1.5 eV": 0.38}, "shares_at_the_fermi_level_percent": {"Ta 5d": 46, "Zr 4d": 34, "C 2p": 7, "the rest": 12}, "states_at_the_fermi_level_per_eV_per_atom_of_its_element": {"Zr 4d": 0.6, "Ta 5d": 0.81, "C 2p": 0.12}}, "structure": {"cell": {"a": 11.836, "b": 3.202, "c": 5.602, "beta": 119.68}, "sites": [["Zr", "4i", 0.121, 0, 0.288], ["Ta", "4i", 0.3681, 0, 0.2097], ["C", "4i", 0.2473, 0, 0.7614]], "relaxed_in": "r²SCAN", "starting_structure": "a calculated one from the Alexandria database"}, "ground_state": {"method": "r²SCAN", "program": "our DFT code", "energy_above_hull_meV_per_atom": 69, "magnetic_order": "none"}, "notes_on_the_results": {"notes": ["Part of Ta 5d lies far down, among the s bands, which pull its lower mark down to −7.2 eV, so that isn't given as a value.", "Within 1.5 eV of the Fermi level the density of states, per eV and atom and averaged over about 0.1 eV, is highest (0.96) at −1.10 eV. It stays above half of that from −2.03 to +0.38 eV, which reaches beyond those 1.5 eV. Within 1.5 eV of the Fermi level it is lowest (0.18) at +0.80 eV.", "The remaining notes are on the crystal's structure and ground state.", "Spin–orbit coupling takes the ground state's density of states at the Fermi level from 0.58 to 0.46 per eV per atom."]}, "run_times": {"this_property": ["Our DFT code, r²SCAN single point with density of states (6 atoms, 1,008 k-points, 5,733-point k-mesh for the density of states): 30 s on 16 vCPUs (AMD EPYC)."]}}